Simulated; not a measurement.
{"formula": "Hf2TaSn", "space_group": "P4/mmm", "property": "Mössbauer parameters", "of": {"nucleus": "119Sn"}, "method": {"name": "r²SCAN", "program": "dft", "known_error": "In our tests its isomer shifts missed 27 measured ones by 0.12 mm/s on average, and its splittings were typically a quarter off, and too large for tin(II)."}, "notes": ["The parameters are for atoms at rest. Velocities are for the γ ray of 23.87 keV. The splitting has the sign of eQVzz, for the excited level's tabulated quadrupole moment Q of −132 mb (Stone, IAEA, INDC(NDS)-0833, 2021).", "The isomer shift is against CaSnO₃ or SnO₂, from the density at the nucleus by a straight line that is fitted to the measured shifts of 27 sites. How well it ranks similar crystals hasn't been tested.", "Spin–orbit coupling is left out, which can move the gradients at and beside Hf, Ta and Sn. In our tests it moved some heavy elements' by next to nothing, and Bi's in Bi₂Se₃ by over half."], "values": {"sites": {"Sn": {"isomer_shift_mm_per_s": 1.6, "quadrupole_splitting_mm_per_s": 0.13, "Vzz_1e21_V_per_m2": -1.52, "asymmetry": 0, "Vzz_axis": "along c (towards a neighbouring Ta)"}}}, "structure": {"cell": {"a": 3.591, "c": 6.397}, "sites": [["Hf", "2g", 0, 0, 0.2403], ["Ta", "1c", 0.5, 0.5, 0], ["Sn", "1d", 0.5, 0.5, 0.5]], "relaxed_in": "r²SCAN", "starting_structure": "a calculated one from the Alexandria database"}, "ground_state": {"method": "r²SCAN", "program": "dft", "energy_above_hull_meV_per_atom": 58, "magnetic_order": "none"}, "notes_on_the_results": {"notes": ["By Löwdin's projections, Sn's valence shell holds 1.27 s and 3.10 p electrons, of which the p orbital along the axis of Vzz holds 1.05 electrons, and the two across it 1.02 each on average. These counts move charge from anions to cations, so they compare only between sites with like neighbours, and to about 0.03 electron. In our tests an imbalance of under 0.2 electron followed the gradient poorly. In a few test crystals an s electron was worth about +3.6 mm/s of shift, and a p electron −0.4."]}, "run_times": {"this_property": ["r²SCAN single point with electric field gradients (4 atoms, 11,616 k-points): 14 s on 16 vCPUs (AMD EPYC).", "r²SCAN single point with electric field gradients (4 atoms, 4,608 k-points): 33 s on 4 vCPUs (AMD EPYC).", "r²SCAN single point (4 atoms, 2,700 k-points): 26 s on 4 vCPUs (AMD EPYC).", "Together these used 7.7 vCPU-minutes."]}}